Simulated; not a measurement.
{"formula": "WMoSe4", "space_group": "P-3m1", "property": "point defect", "of": {"defect": "Mo vacancy"}, "method": {"name": "r²SCAN+rVV10 supercell at one k-point, searched from several starting structures in PBEsol, corrected for its size, and set against HSE06's band edges", "program": "VASP 6.6.1, with our DFT code for the band edges and the permittivity, and pydefect 0.10.1 for the correction", "known_error": "This sort of defect wasn't checked systematically, but donors' levels deeper than 0.1 eV were 0.4 eV from measured ones on average, and anion vacancies' 0.6 eV; formation energies were 0.5 eV off for Schottky and Frenkel pairs, nearly all in halides, and a like calculation of neutral oxygen vacancies was 0.8 eV off."}, "notes": ["Charges from +2 to −4 were calculated, in a supercell of 108 atoms whose images lie 9.9 Å apart. There, at one mean-value k-point, away from Γ, VASP relaxed 46 defect structures with PBEsol, and then, with r²SCAN+rVV10, the best at each charge that the defect held. A relaxation stops, often at its first step in the second functional, once it is predicted to gain under 4 meV more in the first or 8 meV in the second, and that gain is counted. One that runs out of steps may have up to 50 meV left. The size correction (after Kumagai and Oba) uses a static permittivity taken as 6.6 to 15.5 by axis. In our DFT code's perturbation theory with r²SCAN a polar vibration is too near zero in frequency to fix the permittivity, and that vibration is taken as real and very soft.", "Each charge's spin was chosen at a k-point that splits degenerate levels, and in PBEsol unless another came close there, so a higher one may be the true one."], "caution": "The crystal's structure or ground state is in some doubt; see the notes after the results.", "values": {"host_band_gap_eV": 1.38, "stable_charges": [0, -1, -4], "further_charges_may_be_stable": true, "transition_levels": [{"charges": "0/-1", "above_valence_band_eV": 0.33, "below_conduction_band_eV": 1.05}, {"charges": "-1/-4", "above_valence_band_eV": 0.71, "below_conduction_band_eV": 0.67}], "formation_energy_with_fermi_level_at_valence_band_top_eV": {"0": 3.67, "-1": 4.0, "-2": 4.77, "-4": 6.12}, "formation_energy_with_fermi_level_in_mid_gap_eV": 3.31, "growth_for_these_energies": {"favours_the_defect": "most", "chemical_potentials_from_elements_at_0_K_eV": {"Mo": -2.26}, "in_equilibrium_with": ["elemental Se", "solid MoSe₂ from the Materials Project"]}, "opposite_growth": {"chemical_potentials_from_elements_at_0_K_eV": {"Mo": -0.41}, "in_equilibrium_with": ["elemental W", "solid W₂MoSe₆ from our own calculations", "solid MoSe₂ from the Materials Project"], "adds_to_formation_energy_eV": 1.85}, "unpaired_electrons": {"0": null, "-1": 3, "-4": 0}, "capture_of_a_carrier": {"charge_before": 0, "captures": "electron", "zero_phonon_line_eV": 1.05, "relaxation_energy_eV": 0.14, "mean_phonon_energy_meV": 18, "huang_rhys_factor": 7.6, "classical_barrier_to_nonradiative_capture_eV": 1.52, "emission_peak_if_radiative_eV": 0.91, "emission_width_at_300_K_eV": 0.2}}, "structure": {"cell": {"a": 3.303, "c": 26.241}, "sites": [["W", "2d", "1/3", "2/3", 0.1252], ["Mo", "2d", "1/3", "2/3", 0.6247], ["Se", "2d", "1/3", "2/3", 0.3121], ["Se", "2d", "1/3", "2/3", 0.4384], ["Se", "2d", "1/3", "2/3", 0.8113], ["Se", "2d", "1/3", "2/3", 0.9382]], "relaxed_in": "r²SCAN+rVV10", "starting_structure": "a calculated one from the Alexandria database"}, "ground_state": {"method": "r²SCAN+rVV10", "program": "our DFT code", "energy_above_hull_meV_per_atom": 1, "magnetic_order": "none"}, "notes_on_the_results": {"notes": ["Aligned by the mean electrostatic potential, HSE06's valence-band top lies 0.19 eV below r²SCAN+rVV10's, and its conduction-band bottom 0.19 eV above r²SCAN+rVV10's, whose gap is 1.00 eV with the supercell's settings. These values leave out spin–orbit coupling, which narrows the ground state's gap by 0.04 eV. Unless it is said below, a deep level stays put while those edges move, so its depth changes by that edge's shift.", "The level (−1/−4) is where those two charges cross, but the charge −3 may be stable between them, since not every starting structure settled in the search for a distortion that traps its hole. Whatever that state's energy, the charges −2 and −4 cross 0.67 eV above the valence-band top and 0.71 eV below the conduction-band bottom. The charge of −1 may not be stable at all, since the state at a charge of −3 may lie lower. At a charge of −4 the electron has a wide orbital made of the band's own states, so that electron's energy is counted from the conduction-band bottom, and moves with it from r²SCAN to HSE06.", "At a charge of −4, its 6 nearest Se (at first 2.53 Å away) move by under 0.05 Å on average. At a charge of −1, with three unpaired electrons and 75% of the atoms' spin on four Mo and two Se, its 6 nearest Se (at first 2.53 Å away) move by up to 0.2 Å inwards. At a charge of 0, with two unpaired electrons and 80% of the atoms' spin on four Mo, its 6 nearest Se (at first 2.53 Å away) move by up to 0.3 Å inwards.", "These energies put the crystal 1 meV per atom above its competing phases of other formulas, which is within the functional's error, so it is taken as level with them, which narrows the chemical potentials' range or fixes them.", "At a charge of 0 the defect can capture an electron from the conduction-band bottom, which frees 1.05 eV. The atoms then move, by 2.8 amu^½ Å in mass-weighted distance, and give 0.14 eV to phonons, so the emission peaks at 0.91 eV. By the forces that set off that motion, the phonons' mean energy is 18 meV, and so the Huang–Rhys factor is 7.6. That makes the band 0.12 eV wide at half its height in the cold, and 0.20 eV at 300 K. The two states' parabolas cross 1.5 eV up, which is the classical barrier to capture without light. Any error in HSE06's gap passes into these energies. Stiff modes rule the phonons' mean energy, so the Huang–Rhys factor is a lower bound. In our tests in GaN, this method's emission peaks were 0.15 to 0.9 eV too low.", "At a charge of −2 or above, the vacancy's holes can bond the anions around it in many ways. So further starting structures brought those anions together, or moved one towards the empty site. The most promising new structures, if any, were also relaxed in r²SCAN+rVV10, and count where it finds them clearly lower. A still lower one isn't ruled out. The spin isn't settled, since with no unpaired electrons the charge of 0 lies only about 0.02 eV higher than with two. Not every starting structure settled in the search for a distortion that traps a hole at a charge of −4, so a lower state at a charge of −3 may have been missed.", "These further numbers aren't settled. A state at a charge of +1 isn't counted, since a carrier is too loosely held for this method to be trusted on its energy. A state at a charge of −3 isn't counted, since some of the charge is in a band. If they are counted, then by r²SCAN+rVV10's own states, at +2, +1, 0, −1, −2, −3 and −4, (+1/0) lies 0.02 eV above the valence-band top, the metastable (−3/−4) lies 0.60 eV above the valence-band top and (−1/−4) lies 0.67 eV below the conduction-band bottom. A carrier in a wide orbital is counted from its band edge there, and moves with it from r²SCAN to HSE06. The energy of so spread an electron depends on the cell. At its one k-point, the perfect crystal's lowest empty level lies 0.20 eV above the conduction-band bottom. The energy of so spread a hole depends on the cell. At its one k-point, the perfect crystal's highest filled level lies 0.21 eV below the valence-band top.", "The remaining notes are on the crystal's structure and ground state.", "At its size, the gap in r²SCAN+rVV10 is typically 20 to 40% too narrow, by our tests, and can be under half the real one."]}, "run_times": {"this_property": ["Our DFT code, r²SCAN single point, 2 runs (12 atoms): 7 s (49 k-points) and 12 s (225 k-points) on 4 vCPUs (AMD EPYC).", "Our DFT code, r²SCAN single point with band energies, 3 runs (12 atoms): from 10 s (49 k-points, bands at 20 k-points) to 14 s (144 k-points, bands at 4 k-points) on 4 vCPUs (AMD EPYC), summing to 38 s.", "Our DFT code, HSE06 single point with band energies (12 atoms, 64 k-points, bands at 2 k-points): 73 s on 16 vCPUs (AMD EPYC).", "Our DFT code, r²SCAN DFPT Γ-point phonons, permittivity and Born charges with their ground state (12 atoms, 144 k-points, further k-points of its own for the field's response): 80 s on 16 vCPUs (AMD EPYC).", "pydefect, finite-size charge corrections, 46 runs: 2 to 5 s each on 4 vCPUs, summing to 2.3 min.", "Its runs, timed or not, include those on the perfect crystal, and any on an element, but not those behind its hull of competing phases."]}}